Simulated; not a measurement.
{"formula": "Na2MnF5", "space_group": "P2_1/c", "property": "relaxed structure and formation energy", "method": {"name": "r²SCAN+U (U = 1.7 eV on Mn)", "program": "dft", "known_error": "On oxides and halides with a U in our tests, it missed measured formation enthalpies by 0.03 eV per atom and volumes by 1% on average. Its competing phases and elements may have used any of our builds. Put on one zero, their energies agreed within 0.13 meV per atom in nine of ten, but about one magnetic run in fifty ended in another state."}, "notes": ["A learned potential took the relaxation's first steps, and DFT finished it. No distortion of lower symmetry was looked for, except any that an order of spins or orbitals brings, so the crystal may be unstable against one.", "The hull is built from a list of measured and predicted phases of these elements, in the same method. Most of those were relaxed by a learned potential and then loosely by DFT, which in a few left the potential's cell as it was.", "The energies of the metals with a U, and of O₂, F₂ and Cl₂, each have a shift that is fitted to measured formation enthalpies.", "In our tests on fluorides of Cr and Co, the method favoured the metal's higher valence by about 0.2 eV per metal atom, which bears on the energy above the hull.", "A label such as Na1 counts that element's sites, in the structure's order.", "The formation energy is relative to bcc Na, Mn's fitted energy and F₂'s fitted energy.", "In our tests on five chlorides and bromides, the gap in r²SCAN with a U was up to 1.5 eV too narrow. We have tested no fluoride, whose gap may be several eV too narrow.", "r²SCAN+U can choose the wrong magnetic order, or give one to a crystal that really has none."], "caution": "Some of these results are doubtful; see the notes after them.", "values": {"formation_energy_eV_per_atom": -2.948, "energy_above_hull_meV_per_atom": 0, "band_gap_eV": 2.23, "gap_is_direct": true, "least_direct_gap_eV": 2.23, "density_g_per_cm3": 3.17, "volume_Å3_per_atom": 12.82, "magnetic_order": "antiferromagnetic", "kind_of_order_is_decided_in_this_method": true, "net_moment_μB_per_formula_unit": 0.0, "dimensions_of_bonding": 3, "is_polar": false, "nearest_neighbours_Å": {"Mn–F": 1.84, "Na–F": 2.24}, "neighbours": {"Na1": "7 F (6 at 2.24 to 2.53 and 1 at 2.97 Å) [2 more F at 3.41 to 3.46 Å]", "Na2": "7 F at 2.25 to 2.67 Å", "Mn1": "6 F (2 at 1.84, 2 at 1.89 and 2 at 2.12 Å) [MnF₆ octahedron, uneven bonds, angles 85 to 95°]", "Mn2": "6 F (4 at 1.86 and 2 at 2.13 Å) [MnF₆ octahedron, uneven bonds, angles 85 to 95°]", "F1 and F5": "1 Mn at 1.86 to 1.89 Å and 3 Na (2 at 2.24 to 2.28 and 1 at 2.67 to 2.97 Å)", "F2 and F4": "1 Mn at 1.84 to 1.86 Å and 3 Na at 2.26 to 2.60 Å", "F3": "2 Mn at 2.12 and 2.13 Å and 2 Na at 2.27 and 2.30 Å"}, "shortest_distances_of_other_pairs_Å": {"Na–Na": 3.24, "Na–Mn": 3.27, "Mn–Mn": 3.85}, "lowest_mixture_of_other_formulas": [{"formula": "Na3MnF6", "space_group": "P2_1/c", "share_of_atoms": 0.625, "formation_energy_eV_per_atom": -2.951, "structure_is_from": "the Materials Project"}, {"formula": "NaMnF4", "space_group": "P2_1/c", "share_of_atoms": 0.375, "formation_energy_eV_per_atom": -2.92, "structure_is_from": "the Materials Project"}], "energy_above_that_mixture_meV_per_atom": -8}, "structure": {"cell": {"a": 7.704, "b": 5.21, "c": 10.801, "beta": 108.87}, "sites": [["Na", "4e", 0.1503, 0.0145, 0.3698], ["Na", "4e", 0.3443, 0.5637, 0.182], ["Mn", "2a", 0, 0, 0], ["Mn", "2b", 0.5, 0, 0], ["F", "4e", 0.0504, 0.6501, 0.6675], ["F", "4e", 0.11, 0.1973, 0.5728], ["F", "4e", 0.2503, 0.6709, 0.5027], ["F", "4e", 0.3787, 0.2147, 0.8615], ["F", "4e", 0.4957, 0.749, 0.8767]], "relaxed_in": "r²SCAN+U (U = 1.7 eV on Mn)", "before_relaxation": {"source": "a calculated one from the Materials Project", "space_group": "P2_1/c", "cell": {"a": 7.662, "b": 5.191, "c": 10.744, "beta": 108.59}, "sites": [["Na", "4e", 0.1499, 0.0128, 0.3699], ["Na", "4e", 0.3439, 0.562, 0.1825], ["Mn", "2a", 0, 0, 0], ["Mn", "2b", 0.5, 0, 0], ["F", "4e", 0.0493, 0.6507, 0.668], ["F", "4e", 0.11, 0.196, 0.5733], ["F", "4e", 0.2509, 0.6719, 0.5037], ["F", "4e", 0.3779, 0.2162, 0.8616], ["F", "4e", 0.495, 0.7489, 0.8756]]}}, "notes_on_the_results": {"notes": ["Through its 7 F, Na1 shares edges with 5 Na and 3 Mn, and corners with 3 Na and 2 Mn. Through its 7 F, Na2 shares edges with 6 Na and 3 Mn, and corners with 1 Na and 2 Mn. Through its 6 F, each Mn shares edges with 6 Na, and corners with 4 Na and 2 Mn (Mn–F–Mn 130°).", "Another structure of this formula, one built by analogy with a form of Li₂MnF₅, in space group C2/c, is level with the crystal, and its volume is about 4% larger.", "The relaxed crystal is itself among the listed phases, one from the Materials Project, and the Materials Project or the COD lists a sample in its space group.", "Occupations of the d shells' natural orbitals, out of 1 for each spin, with U = 1.7 eV on Mn: Mn1, majority 1.00 × 2, 0.99 × 2, 0.35 and minority 0.21, 0.13, 0.08, 0.07, 0.06; Mn2, majority 1.00 × 2, 0.99 × 2, 0.35 and minority 0.22, 0.13, 0.08, 0.06 × 2.", "The electrons with a U may settle in several states, and this is the lowest that a search found in this cell.", "The band gap is direct, at the zone-boundary point k = (0.5, 0.5, 0). The conduction bands are as low at the zone-boundary point k = (0, 0.5, 0.5), to within 0.01 eV. Here k is in the reciprocal axes of the conventional cell."]}, "run_times": {"relaxation_and_ground_state": ["The learned potential PET-OMat, first guess at the structure, which DFT may not use (32 atoms): 16 s on 4 vCPUs (AMD EPYC).", "r²SCAN+U single point, 27 runs (spin-polarised): from 8 s (32 atoms, 12 k-points, light settings) to 39 s (32 atoms, 96 k-points) on 16 vCPUs (AMD EPYC), summing to 8.8 min.", "r²SCAN+U single point, 3 runs (32 atoms, 18 k-points, spin-polarised, light settings): 27 to 28 s each on 4 vCPUs (AMD EPYC), summing to 83 s.", "r²SCAN+U search for the lowest filling of the orbitals, 2 runs (32 atoms, 9 k-points, spin-polarised, light settings): 29 to 45 s each on 4 vCPUs (AMD EPYC).", "r²SCAN+U relaxation (32 atoms, 24 k-points, spin-polarised, 7 steps): 26 s on 16 vCPUs (AMD EPYC).", "r²SCAN+U single point with band energies, 2 runs (32 atoms, 96 k-points, spin-polarised): 36 s (bands at 45 k-points) and 51 s (bands at 110 k-points) on 16 vCPUs (AMD EPYC).", "Together these used 3.0 vCPU-hours."]}}